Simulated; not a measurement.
{"formula": "MgMn2F6", "space_group": "R-3", "property": "magnetic ground state among collinear orders", "method": {"name": "r²SCAN+U (U = 1.7 eV on Mn)", "program": "dft", "known_error": "On oxides and halides with a U in our tests, it told rightly whether a magnet has a net moment or is an antiferromagnet in 158 of 184, missed measured ordered moments by 0.3 μB on average, and gave an order to 10 of 11 that really have none. Its competing phases and elements may have used any of our builds. Put on one zero, their energies agreed within 0.13 meV per atom in nine of ten, but about one magnetic run in fifty ended in another state."}, "notes": ["The moments are spins alone, and a site's is that within a sphere whose radius is about 0.4 of its atom's shortest bond.", "In our tests on five chlorides and bromides, the gap in r²SCAN with a U was up to 1.5 eV too narrow. We have tested no fluoride, whose gap may be several eV too narrow."], "caution": "Some of these results are doubtful; see the notes after them.", "structure": {"cell": {"a": 5.583, "c": 15.04}, "sites": [["Mg", "3a", 0, 0, 0], ["Mn", "6c", 0, 0, 0.1958], ["F", "18f", 0.0416, 0.4226, 0.5813]], "relaxed_in": "r²SCAN+U (U = 1.7 eV on Mn)", "starting_structure": "a calculated one from the Alexandria database"}, "values": {"magnetic_order": "ferromagnetic", "kind_of_order_is_decided_in_this_method": false, "net_moment_μB_per_formula_unit": 10.0, "magnetisation_T": 0.86, "site_moments_μB": {"Mn": 4.2, "F": 0.05}, "list_of_orders": [{"order": "parallel spins", "energy_meV_per_magnetic_atom": 0}, {"order": "spins opposed in none of the Mn–Mn pairs at 3.34 Å, all at 5.24 Å and all at 5.89 Å", "energy_meV_per_magnetic_atom": 0.1}, {"order": "spins opposed in 1/3 of the Mn–Mn pairs at 3.34 Å, 1/3 at 5.24 Å and all at 5.89 Å", "energy_meV_per_magnetic_atom": 1.4}, {"order": "spins opposed in 1/3 of the Mn–Mn pairs at 3.34 Å, 1/3 at 5.24 Å and none at 5.89 Å", "energy_meV_per_magnetic_atom": 1.4}, {"order": "spins opposed in all of the Mn–Mn pairs at 3.34 Å, none at 5.24 Å and none at 5.89 Å", "energy_meV_per_magnetic_atom": 4.0}]}, "ground_state": {"method": "r²SCAN+U", "program": "dft", "energy_above_hull_meV_per_atom": 99}, "notes_on_the_results": {"notes": ["By their coarse meshes of k-points, the list's energies can be several meV off.", "Another structure of this formula, one built by analogy with a form of ZnMn₂F₆, in space group P4_2/mnm, lies 93 meV per atom below the crystal.", "The magnetic order is undecided, since the lowest states are too close to rank with confidence. One of them has opposed spins and no net moment, and the values are for another.", "This is the lowest state found from nine collinear starts. The list's distances and energies, per Mn, are from rougher runs with fewer k-points, on the structure relaxed from parallel spins. With the full k-points, and relaxed only where that promised a gain, the best other state lies 0.1 meV per Mn higher. The gap depends on the order: in r²SCAN+U and on the same k-points, another state, with opposed spins and no net moment, has a gap that is 0.31 eV wider. In the rougher runs, an opposed order at +2.8 meV per Mn has a gap in r²SCAN+U that is 0.51 eV wider than parallel spins'. The list leaves out further states, from +1.4 up."]}}